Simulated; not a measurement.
{"formula": "BaPdTlPb", "space_group": "Cmc2_1", "property": "relaxed structure and formation energy", "method": {"name": "r²SCAN", "program": "our DFT code", "known_error": "On alloys and other crystals with few anions or none in our tests, it missed measured formation enthalpies by 0.05 eV per atom and volumes by 1.5% on average. Its competing phases and elements may have used any of our builds. Put on one zero, their energies agreed within 0.13 meV per atom in nine of ten, but about one magnetic run in fifty ended in another state."}, "notes": ["A learned potential took the relaxation's first steps, and DFT finished it. No distortion of lower symmetry was looked for, except any that an order of spins or orbitals brings, so the crystal may be unstable against one.", "The values with spin–orbit coupling rest on a further run, with no atom moved. All the others leave it out. In our tests on six compounds, our DFT code and VASP differed by 0.01 eV per atom on average in the coupling's effect on the formation energy.", "The hull is built from a list of measured and predicted phases of these elements, in the same method. Most of those were relaxed by a learned potential and then loosely by DFT, which in a few left the potential's cell as it was.", "In our tests the cohesive energies of 22 transition metals missed by 0.4 eV per atom on average, and a compound carries its elements' errors in proportion.", "Without spin–orbit coupling, which lowers free atoms of Tl, Pb, Bi and Po, the cohesive energy is too high.", "The states at the Fermi level are averaged over about 0.1 eV.", "Our list of phases has no other structure of this formula, so none was compared."], "structure": {"cell": {"a": 4.591, "b": 12.202, "c": 8.201}, "sites": [["Ba", "4a", 0, 0.0549, 0], ["Pd", "4a", 0, 0.2194, 0.4956], ["Tl", "4a", 0, 0.3466, 0.1954], ["Pb", "4a", 0, 0.3377, 0.8004]], "relaxed_in": "r²SCAN", "before_relaxation": {"source": "a calculated one from the Open Quantum Materials Database", "space_group": "Cmc2_1", "cell": {"a": 4.643, "b": 11.902, "c": 8.406}, "sites": [["Ba", "4a", 0, 0.0578, 0], ["Pd", "4a", 0, 0.2203, 0.4981], ["Tl", "4a", 0, 0.3479, 0.1965], ["Pb", "4a", 0, 0.3428, 0.8024]]}}, "values": {"formation_energy_eV_per_atom": -0.575, "energy_above_hull_meV_per_atom": 0, "cohesive_energy_eV_per_atom": 3.33, "band_gap_eV": 0.0, "states_at_fermi_level_per_eV_per_atom": 0.46, "unenhanced_sommerfeld_coefficient_mJ_per_K2_per_mol_of_atoms": 1.09, "density_g_per_cm3": 9.47, "volume_Å3_per_atom": 28.72, "magnetic_order": "none", "formation_energy_with_spin_orbit_eV_per_atom": -0.592, "band_gap_with_spin_orbit_eV": 0.0, "states_at_fermi_level_with_spin_orbit_per_eV_per_atom": 0.45, "dimensions_of_bonding": 3, "is_polar": true, "nearest_neighbours_Å": {"Pd–Pb": 2.88, "Pd–Tl": 2.91, "Ba–Pd": 3.35}, "neighbours": {"Ba": "3 Pd (1 at 3.35 and 2 at 3.59 Å), 5 Tl (2 at 3.60, 2 at 3.78 and 1 at 3.90 Å), 5 Pb (2 at 3.61, 1 at 3.82 and 2 at 3.87 Å) and 2 Ba at 4.31 Å", "Pd": "3 Pb (2 at 2.88 and 1 at 2.89 Å), 3 Tl (1 at 2.91 and 2 at 2.93 Å) and 3 Ba (1 at 3.35 and 2 at 3.59 Å)", "Tl": "3 Pd (1 at 2.91 and 2 at 2.93 Å), 3 Pb (1 at 3.24 and 2 at 3.33 Å) and 5 Ba (2 at 3.60, 2 at 3.78 and 1 at 3.90 Å)", "Pb": "3 Pd (2 at 2.88 and 1 at 2.89 Å), 3 Tl (1 at 3.24 and 2 at 3.33 Å) and 5 Ba (2 at 3.61, 1 at 3.82 and 2 at 3.87 Å)"}, "lowest_mixture_of_other_formulas": [{"formula": "BaPd2Pb2", "space_group": "C2/m", "share_of_atoms": 0.625, "formation_energy_eV_per_atom": -0.608, "structure_is_from": "our own calculations"}, {"formula": "BaTl2", "space_group": "P6_3/mmc", "share_of_atoms": 0.375, "formation_energy_eV_per_atom": -0.514, "structure_is_from": "the Materials Project"}], "energy_above_that_mixture_meV_per_atom": -2}, "notes_on_the_results": {"notes": ["The formation energy is relative to bcc Ba, fcc Pd (ferromagnetic in r²SCAN, unlike the real metal; the moments lower that metal by about 10 meV per Pd atom), hcp Tl and fcc Pb.", "No lower state came from starting with parallel or opposed spins."]}, "run_times": {"relaxation_and_ground_state": ["The learned potential PET-MAD, first guess at the structure, which DFT may not use (8 atoms): 10 s on 4 vCPUs (AMD EPYC).", "Our DFT code, r²SCAN single point, 6 runs (8 atoms): from 7 s (48 k-points, spin-polarised) to 24 s (384 k-points) on 4 vCPUs (AMD EPYC), summing to 95 s.", "Our DFT code, r²SCAN single point, 4 runs (16 atoms, 72 k-points, spin-polarised, light settings): 8 to 13 s each on 16 vCPUs (AMD EPYC), summing to 41 s.", "Our DFT code, r²SCAN relaxation, 2 runs (8 atoms, 5 steps): 7 s (162 k-points) and 20 s (384 k-points) on 16 vCPUs (AMD EPYC).", "Our DFT code, r²SCAN single point with band energies (8 atoms, 240 k-points, bands at 168 k-points): 11 s on 16 vCPUs (AMD EPYC).", "Our DFT code, r²SCAN single point with density of states (8 atoms, 96 k-points, 768-point k-mesh for the density of states): 51 s on 16 vCPUs (Intel Xeon).", "Our DFT code, r²SCAN+SOC single point with density of states (8 atoms, 96 k-points, 768-point k-mesh for the density of states): 25 s on 16 vCPUs (AMD EPYC).", "Together these used 48 vCPU-minutes."]}}